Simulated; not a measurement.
{"formula": "CdCrF5", "space_group": "C2/c", "property": "effective masses", "method": {"name": "r²SCAN+U without spin–orbit coupling or phonons, as the bare bands' conductivity masses, averaged over each edge's carriers at 300 K", "program": "The DFT code and BoltzTraP2 26.3.1"}, "notes": ["A carrier's mass is the harmonic mean over directions.", "The distance to the next band is the least at one k-point, among the states within 0.1 eV of the edge.", "The moments are held in their order, which a real crystal may have lost at 300 K. Another order, even of nearly the same energy, can halve or double a heavy mass.", "Values are capped at 50 mₑ. A heavier mass is only rough, and the interpolation's noise can make it far too light.", "These masses can depend strongly on the U, and with the same U two codes differed by a quarter in one of our tests. Real carriers in such a crystal may hop as small polarons, which are left out.", "Coordinates of k are in the reciprocal axes of the conventional cell.", "The remaining notes are on the crystal's structure and ground state.", "In our tests on five chlorides and bromides, the gap in r²SCAN with a U was up to 1.5 eV too narrow. We have tested no fluoride, whose gap may be several eV too narrow.", "r²SCAN+U can choose the wrong magnetic order, or give one to a crystal that really has none."], "caution": "Some of these results are doubtful; see the notes after them.", "values": {"electron_mass_mₑ": 1.9, "electron_masses_by_direction_mₑ": {"at 2° from c": 0.99, "along b": 3.4, "at 2° from the normal to the bc plane": 3.5}, "electron_density_of_states_mass_mₑ": 2.0, "effective_density_of_conduction_states_at_300_K_per_cm3": 6.9e+19, "conduction_bottom_at": "Γ", "distance_to_the_next_conduction_band_of_its_spin_eV": 0.72, "hole_mass_mₑ": "over 50", "hole_masses_by_direction_mₑ": {"along a": 32, "along b": 43, "normal to the ab plane": "over 50"}, "hole_density_of_states_mass_mₑ": 25, "effective_density_of_valence_states_at_300_K_per_cm3": 3.2e+21, "valence_top_at": "zone-boundary point k = (1, 0, −0.5)", "distance_to_the_next_valence_band_of_its_spin_eV": 0.1}, "structure": {"cell": {"a": 8.871, "b": 6.428, "c": 7.499, "beta": 115.03}, "sites": [["Cd", "4e", 0, 0.4574, 0.25], ["Cr", "4a", 0, 0, 0], ["F", "4e", 0, 0.0744, 0.25], ["F", "8f", 0.019, 0.2942, 0.9758], ["F", "8f", 0.2325, 0.0312, 0.6223]], "relaxed_in": "r²SCAN+U (U = 1 eV on Cr)", "starting_structure": "a guess, made by putting other elements into another crystal's structure, and relaxing or resizing it with learned potentials"}, "ground_state": {"method": "r²SCAN+U", "program": "dft", "energy_above_hull_meV_per_atom": 26, "magnetic_order": "antiferromagnetic"}, "notes_on_the_results": {"notes": ["Holes, whose edge lies at the zone-boundary point k = (1, 0, −0.5): 32.1 mₑ along a, 42.7 along b and 1500 normal to the ab plane, with a harmonic mean of 54. Their density-of-states mass, with all bands and valleys, is 25.3 mₑ. At the edge's own wavevector, the next band of its spin lies 0.18 eV lower. Among the states within 0.1 eV of the edge, that vertical distance falls to about 0.10 eV.", "The remaining notes are on the crystal's structure and ground state.", "In rougher runs, whose k-points may differ, another magnetic order lies only 2.8 meV per Cr above the one that is given, and has a gap in r²SCAN+U that is about 0.4 eV narrower."], "on_the_method": {"known_error": "We have no test on magnets or on bands as narrow as its holes', whose masses depend strongly on the functional and the U, and whose real carriers often hop as small polarons."}}, "run_times": {"this_property": ["r²SCAN+U single point with band energies, 5 runs (14 atoms, 245 k-points, spin-polarised): from 16 s (bands at 305 k-points) to 1.8 min (bands at 261 k-points) on 16 vCPUs, summing to 4.4 min.", "BoltzTraP2, band interpolation and Boltzmann transport (14 atoms, 8 bands, 659 irreducible k-points): 10 s on 4 vCPUs (AMD EPYC).", "Together these used 71 vCPU-minutes."]}}